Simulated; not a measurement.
{"formula": "NpH4I5", "space_group": "I4", "property": "a calculation that gave no result", "of": {"calculation": "relaxation and ground state"}, "method": {"name": "r²SCAN+rVV10", "program": "dft"}, "structure": {"left_out_as_possibly_compressed": true, "relaxed_in": null, "starting_structure": "a calculated one from the Alexandria database"}, "notes_on_the_results": {"notes": ["It was stopped before it finished."]}, "run_times": {"relaxation_and_ground_state": ["The learned potential PET-OMat, first guess at the structure, which DFT may not use (10 atoms): 7 s on 4 vCPUs (AMD EPYC).", "r²SCAN+rVV10 single point, 3 runs (10 atoms, spin-polarised): from 58 s (81 k-points, light settings) to 6.6 min (24 k-points) on 4 vCPUs, summing to 14 min.", "r²SCAN+rVV10 single point, 21 runs (spin-polarised): from 44 s (10 atoms, 81 k-points, light settings) to 14 min (20 atoms, 96 k-points, light settings) on 16 vCPUs, summing to 93 min.", "r²SCAN+rVV10 single point, 3 runs (spin-polarised): from 12 min (20 atoms, 96 k-points) to 85 min (20 atoms, 140 k-points) on 32 vCPUs (Intel Xeon), summing to 3.0 h.", "r²SCAN+rVV10 relaxation, with its SCF unconverged, 14 runs (spin-polarised): from 2.0 min (10 atoms, 45 k-points) to 38 min (40 atoms, 32 k-points) on 16 vCPUs, summing to 2.9 h.", "r²SCAN+rVV10 relaxation, unconverged, 6 runs (spin-polarised): from 8.6 min (10 atoms, 96 k-points, 30 steps) to 82 min (10 atoms, 140 k-points, 30 steps) on 16 vCPUs, summing to 3.6 h.", "r²SCAN+rVV10 relaxation, unconverged, 7 runs (spin-polarised): from 53 min (20 atoms, 72 k-points, 30 steps) to 3.4 h (20 atoms, 60 k-points, 30 steps) on 32 vCPUs, summing to 12 h.", "r²SCAN+rVV10 relaxation, 20 runs (spin-polarised): from 74 s (10 atoms, 45 k-points, 2 steps) to 1.7 h (20 atoms, 128 k-points, 19 steps) on 16 vCPUs, summing to 7.4 h.", "r²SCAN+rVV10 relaxation, 4 runs (20 atoms, spin-polarised): from 19 min (72 k-points, 2 steps) to 3.1 h (72 k-points, 18 steps) on 32 vCPUs (Intel Xeon), summing to 5.3 h.", "r²SCAN+rVV10 relaxation, unfinished, 2 runs (spin-polarised): 5.0 h (40 atoms, 32 k-points) and 5.0 h (20 atoms, 72 k-points) on 32 vCPUs (Intel Xeon).", "r²SCAN+rVV10 single point, with its SCF unconverged, 3 runs (spin-polarised): from 7.2 min (20 atoms, 96 k-points) to 54 min (40 atoms, 72 k-points) on 16 vCPUs, summing to 73 min.", "r²SCAN+rVV10 single point with band energies, 4 runs (20 atoms, spin-polarised): from 6.0 min (24 k-points, bands at 21 k-points) to 30 min (72 k-points, bands at 172 k-points) on 16 vCPUs, summing to 86 min.", "r²SCAN+rVV10+SOC single point with band energies, with its SCF unconverged (20 atoms, 24 k-points, bands at 21 k-points): 38 min on 16 vCPUs (Intel Xeon).", "r²SCAN+rVV10+SOC single point with band energies (20 atoms, 24 k-points, bands at 21 k-points): 27 min on 32 vCPUs (Intel Xeon).", "Together these used 1284 vCPU-hours."]}}